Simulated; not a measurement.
{"material": "Ti₃Pd₅ on F-terminated diamond(110)", "family": "contacts to diamond", "design": {"semiconductor": "diamond", "face": "(110)", "contact": "Ti3Pd5", "termination": "F"}, "name": "Ti₃Pd₅ on F-terminated diamond(110)", "semiconductor": "diamond", "semiconductor_face": "(110)", "contact": "Ti3Pd5", "contact_structure": "relaxed from COD 1522190", "contact_space_group": "P4/mmm", "spin": "none, so any magnetic order is left out", "terminating_element": "F", "segregated_element": null, "method": "Periodic cells of alternating semiconductor and contact, each with two interfaces and its own orientation of the contact, which takes the strain. The learned potential PET-MAD chose each cell's endings and arrangement. Our DFT code then relaxed all but the semiconductor's middle in r²SCAN (PAW, 480 eV). A barrier joins r²SCAN's Fermi level to the bulk's HSE06 band edges through the electrostatic potential in that middle, with spin–orbit coupling in the valence edge. It and the interface energy are means of the cell's two interfaces. The interface energy is against the bulk semiconductor and the strained contact, whose strain energy is the learned potential's, at the chemical potentials given, which are in the middle of any range that is left free, and against the pure element for any added atoms. That with no reservoir has each cell at the potentials that favour it least, of those that the two crystals allow. A relaxation has settled once its forces are under 0.12 eV/Å and the next step promises under 0.03 eV, or once they are under 0.35 eV/Å and two steps have gained under 0.03 eV.", "check_against_measurements": {"summary": "This method failed its comparison with measurements on such contacts. Against published hole barriers of 38 contacts on bare or terminated diamond, it was 0.62 eV off (root mean square), and 0.31 eV too high on average. The difference between two contacts or terminations was 0.66 eV off, which ties with the 0.67 eV of predicting none. Compounds and interface energies are unchecked. That comparison came before terminated faces were made to keep their order, and a rerun of most of those cases was no better. The calculated gap is 5.30 eV, against a measured 5.47 (as quoted by Baumann and Nemanich, Journal of Applied Physics 83, 2072, 1998). So these values are this method's, and aren't known to be a real contact's.", "properties": {}}, "notes": ["with one cell, the barrier is that of the arrangement found, and another search could give a different one", "the interface energy includes the added atoms' binding, against their own gas or crystal, so it can be negative", "every interface is clean and at 0 K; the search lets the outer 3 to 4 Å of each crystal mix, which for a reactive metal can take up most or all of the contact, as that may be only 11 Å thick", "the search is short and can miss the lowest arrangement, and the barriers have no image lowering or band bending", "the k-mesh is shifted to leave out the zone's centre, so states at a band's very edge aren't sampled; a negative barrier means that the Fermi level lies in the band, and its size is rough", "VASP supplied the band edges' small steps from the k-mesh to the true extrema, and the spin–orbit shift", "each face has one terminating atom for each of its outer atoms, and the search favoured arrangements that keep that layer on it under the contact"], "electron_barrier_eV": 0.99, "hole_barrier_eV": 4.31, "hse06_band_gap_eV": 5.3, "interface_energy_J_per_m2": -3.16, "interface_energy_with_no_reservoir_J_per_m2": -2.78, "values_are": "means over the cells", "cells_without_a_result": 0, "barrier_standard_error_eV": 0.23, "barrier_standard_error_is": "from the 0.23 eV by which such a contact's cells usually scatter", "chemical_potentials_against_the_elements_eV": {"C": 0.0, "Ti": -0.86, "Pd": -0.51}, "cells": [{"contact_face": "(001)", "contact_strains_percent": [3.1, -2.8], "area_angstrom2": 53.8, "formula": "C180F24Pd30Ti15", "electron_barrier_eV": 0.99, "hole_barrier_eV": 4.31, "interface_energy_J_per_m2": -3.16, "k_mesh": [4, 4, 1], "largest_force_eV_per_angstrom": 0.125, "relaxation_settled": true, "thickest_mixed_layer_angstrom": 0.0, "contact_atoms": 45, "contact_atoms_over_3.6_angstrom_from_the_semiconductors": 45, "structure_from_the_learned_potential": {"lattice_angstrom": [[0.0, 7.121, 0.0], [-7.553, 0.0, 0.0], [-0.806, 0.588, 36.148]], "species": ["Pd", "Pd", "Pd", "Pd", "Pd", "Ti", "Ti", "Ti", "Ti", "Ti", "Pd", "Pd", "Pd", "Pd", "Pd", "F", "F", "F", "F", "F", "F", "F", "F", "F", "F", "F", "F", "C", "C", "C", "C", "C", "C", "C", "C", "C", "C", "C", "C", "C", "C", "C", "C", "C", "C", "C", "C", "C", "C", "C", "C", "C", "C", "C", "C", "C", "C", "C", "C", "C", "C", "C", "C", "C", "C", "C", "C", "C", "C", "C", "C", "C", "C", "C", "C", "C", "C", "C", "C", "C", "C", "C", "C", "C", "C", "C", "C", "C", "C", "C", "C", "C", "C", "C", "C", "C", "C", "C", "C", "C", "C", "C", "C", "C", "C", "C", "C", "C", "C", "C", "C", "C", "C", "C", "C", "C", "C", "C", "C", "C", "C", "C", "C", "C", "C", "C", "C", "C", "C", "C", "C", "C", "C", "C", "C", "C", "C", "C", "C", "C", "C", "C", "C", "C", "C", "C", "C", "C", "C", "C", "C", "C", "C", "C", "C", "C", "C", "C", "C", "C", "C", "C", "C", "C", "C", "C", "C", "C", "C", "C", "C", "C", "C", "C", "C", "C", "C", "C", "C", "C", "C", "C", "C", "C", "C", "C", "C", "C", "C", "C", "C", "C", "C", "C", "C", "C", "C", "C", "C", "C", "C", "C", "C", "C", "C", "C", "C", "F", "F", "F", "F", "F", "F", "F", "F", "F", "F", "F", "F", "Pd", "Pd", "Pd", "Pd", "Pd", "Ti", "Ti", "Ti", "Ti", "Ti", "Pd", "Pd", "Pd", "Pd", "Pd", "Pd", "Pd", "Pd", "Pd", "Pd", "Ti", "Ti", "Ti", "Ti", "Ti", "Pd", "Pd", "Pd", "Pd", "Pd"], "cartesian_positions_angstrom": [[-1.554, 5.088, -14.536], [-0.036, 2.249, -14.536], [-6.076, 6.523, -14.531], [-4.577, 3.671, -14.53], [-3.074, 0.821, -14.529], [-0.801, 0.105, -13.248], [-2.313, 2.948, -13.243], [-3.82, 5.805, -13.24], [-6.84, 4.386, -13.24], [-5.329, 1.538, -13.232], [-1.552, 5.063, -11.849], [-0.06, 2.245, -11.844], [-6.103, 6.554, -11.834], [-4.573, 3.69, -11.832], [-3.049, 0.793, -11.827], [-0.007, 6.64, -9.379], [-6.284, 1.366, -9.385], [-2.518, 3.089, -9.383], [-2.52, 6.64, -9.377], [-3.774, 4.923, -9.38], [-1.258, 4.942, -9.354], [0.009, 3.085, -9.365], [-5.031, 3.075, -9.373], [-6.302, 4.924, -9.374], [-1.275, 1.371, -9.363], [-3.772, 1.391, -9.374], [-5.012, 6.633, -9.363], [-6.292, 0.862, -8.119], [0.004, 0.026, -8.115], [-1.258, 0.857, -8.104], [-2.515, 3.586, -8.111], [-2.52, 0.032, -8.112], [-6.294, 4.418, -8.109], [0.003, 3.585, -8.095], [-3.773, 0.872, -8.112], [-3.774, 4.42, -8.113], [-5.027, 0.038, -8.105], [-1.256, 4.416, -8.095], [-5.032, 3.591, -8.107], [0.0, 6.215, -6.913], [-6.291, 1.791, -6.919], [-6.292, 5.35, -6.912], [-1.254, 1.794, -6.911], [-7.552, 2.652, -6.905], [-2.515, 2.652, -6.911], [-1.259, 5.357, -6.912], [-3.774, 1.797, -6.913], [-3.78, 5.353, -6.918], [-5.035, 6.217, -6.918], [-2.521, 6.22, -6.914], [-5.033, 2.654, -6.918], [-7.554, -0.001, -5.655], [-5.032, -0.0, -5.654], [-3.777, 4.451, -5.658], [-7.556, 3.561, -5.655], [-2.515, 3.565, -5.656], [-6.294, 4.448, -5.65], [-5.034, 3.557, -5.657], [-6.295, 0.888, -5.658], [-1.257, 4.453, -5.654], [-2.516, 0.003, -5.654], [-3.773, 0.892, -5.657], [-1.258, 0.892, -5.654], [-5.035, 2.671, -4.399], [-1.26, 1.784, -4.4], [-7.55, 6.234, -4.399], [-5.034, 6.236, -4.399], [0.002, 2.671, -4.4], [-2.515, 6.233, -4.403], [-2.519, 2.672, -4.403], [-6.291, 5.343, -4.397], [-1.256, 5.34, -4.4], [-3.776, 5.341, -4.4], [-3.777, 1.778, -4.398], [-6.293, 1.778, -4.402], [0.0, 0.0, -3.147], [-1.259, 4.451, -3.147], [0.0, 3.561, -3.147], [-1.259, 0.89, -3.147], [-5.036, 0.0, -3.147], [-6.294, 4.451, -3.147], [-5.036, 3.561, -3.147], [-6.294, 0.89, -3.147], [-2.518, 0.0, -3.147], [-3.777, 4.451, -3.147], [-2.518, 3.561, -3.147], [-3.777, 0.89, -3.147], [-6.294, 1.78, -1.888], [0.0, 6.231, -1.888], [-6.294, 5.341, -1.888], [0.0, 2.67, -1.888], [-3.777, 1.78, -1.888], [-5.036, 6.231, -1.888], [-3.777, 5.341, -1.888], [-5.036, 2.67, -1.888], [-1.259, 1.78, -1.888], [-2.518, 6.231, -1.888], [-1.259, 5.341, -1.888], [-2.518, 2.67, -1.888], [-5.036, 3.561, -0.629], [-6.294, 0.89, -0.629], [-5.036, 0.0, -0.629], [-6.294, 4.451, -0.629], [-2.518, 3.561, -0.629], [-3.777, 0.89, -0.629], [-2.518, 0.0, -0.629], [-3.777, 4.451, -0.629], [0.0, 3.561, -0.629], [-1.259, 0.89, -0.629], [0.0, 0.0, -0.629], [-1.259, 4.451, -0.629], [-3.777, 5.341, 0.629], [-5.036, 2.67, 0.629], [-3.777, 1.78, 0.629], [-5.036, 6.231, 0.629], [-1.259, 5.341, 0.629], [-2.518, 2.67, 0.629], [-1.259, 1.78, 0.629], [-2.518, 6.231, 0.629], [-6.294, 5.341, 0.629], [-7.553, 2.67, 0.629], [-6.294, 1.78, 0.629], [-7.553, 6.231, 0.629], [-2.518, 0.0, 1.888], [-3.777, 4.451, 1.888], [-2.518, 3.561, 1.888], [-3.777, 0.89, 1.888], [0.0, 0.0, 1.888], [-1.259, 4.451, 1.888], [0.0, 3.561, 1.888], [-1.259, 0.89, 1.888], [-5.036, 0.0, 1.888], [-6.294, 4.451, 1.888], [-5.036, 3.561, 1.888], [-6.294, 0.89, 1.888], [-1.259, 1.78, 3.147], [-2.518, 6.231, 3.147], [-1.259, 5.341, 3.147], [-2.518, 2.67, 3.147], [-6.294, 1.78, 3.147], [-7.553, 6.231, 3.147], [-6.294, 5.341, 3.147], [-7.553, 2.67, 3.147], [-3.777, 1.78, 3.147], [-5.036, 6.231, 3.147], [-3.777, 5.341, 3.147], [-5.036, 2.67, 3.147], [-5.038, -0.003, 4.4], [-1.258, 4.45, 4.4], [-5.034, 3.558, 4.399], [-7.55, 3.557, 4.404], [-3.778, 0.891, 4.401], [-2.518, -0.002, 4.402], [-6.296, 0.893, 4.401], [-3.775, 4.451, 4.4], [-6.292, 4.452, 4.401], [-1.258, 0.892, 4.398], [-2.517, 3.558, 4.403], [0.001, -0.004, 4.401], [-7.552, 2.666, 5.657], [-5.035, 2.671, 5.659], [-6.294, 1.781, 5.658], [-2.519, 6.229, 5.657], [-5.035, 6.228, 5.656], [-3.777, 5.341, 5.656], [-1.258, 5.343, 5.658], [-3.775, 1.782, 5.658], [-6.294, 5.34, 5.659], [0.003, 6.23, 5.656], [-1.259, 1.782, 5.656], [-2.516, 2.668, 5.656], [-5.034, 3.564, 6.913], [-3.775, 0.889, 6.912], [-7.553, 3.557, 6.91], [-1.256, 4.447, 6.912], [-6.29, 0.886, 6.914], [-6.295, 4.446, 6.913], [-3.778, 4.451, 6.91], [-1.258, 0.886, 6.906], [-5.03, 0.001, 6.91], [-2.517, 7.124, 6.906], [-7.554, 7.123, 6.91], [-2.519, 3.564, 6.913], [-2.52, 6.215, 8.166], [0.002, 2.65, 8.167], [-1.26, 1.794, 8.167], [-5.035, 2.656, 8.171], [-3.775, 1.797, 8.167], [-5.031, 6.213, 8.171], [-3.773, 5.352, 8.172], [-6.294, 1.794, 8.175], [-7.548, 6.221, 8.175], [-1.257, 5.359, 8.173], [-6.292, 5.356, 8.173], [-2.517, 2.657, 8.174], [-3.774, 0.86, 9.356], [-2.515, 0.024, 9.359], [-5.034, 0.028, 9.376], [-1.259, 0.859, 9.362], [-7.554, 3.584, 9.362], [-5.034, 3.589, 9.37], [-6.298, 4.419, 9.365], [-3.772, 4.418, 9.369], [-7.549, 0.032, 9.37], [-1.258, 4.418, 9.368], [-2.515, 3.586, 9.372], [-6.29, 0.861, 9.367], [-3.759, 1.38, 10.621], [-2.522, 6.63, 10.625], [-7.537, 3.055, 10.625], [-1.279, 1.365, 10.629], [-6.303, 4.937, 10.627], [-5.017, 6.647, 10.648], [-6.286, 1.36, 10.64], [-5.028, 3.087, 10.64], [-3.773, 4.937, 10.636], [-2.519, 3.084, 10.645], [-1.251, 4.931, 10.631], [-0.011, 6.639, 10.64], [-5.367, 4.243, 13.059], [-6.891, 0.016, 13.067], [-0.865, 2.861, 13.078], [-2.378, 5.671, 13.084], [-3.872, 1.379, 13.091], [-7.643, 4.974, 14.465], [-1.601, 0.697, 14.476], [-6.135, 2.122, 14.474], [-4.628, 6.385, 14.478], [-3.117, 3.54, 14.485], [-6.894, -0.012, 15.767], [-5.388, 4.256, 15.766], [-0.844, 2.84, 15.774], [-2.355, 5.685, 15.778], [-3.867, 1.401, 15.778], [-7.64, 4.974, 17.332], [-6.131, 2.12, 17.331], [-4.63, 6.388, 17.331], [-3.119, 3.545, 17.33], [-1.598, 0.702, 17.334], [-0.849, 2.835, 18.691], [-6.891, -0.014, 18.694], [-5.382, 4.255, 18.692], [-3.871, 1.405, 18.691], [-2.36, 5.68, 18.689], [-0.094, 4.976, 20.056], [-6.137, 2.124, 20.054], [-4.621, 6.39, 20.055], [-3.116, 3.539, 20.055], [-1.608, 0.697, 20.06]]}, "structure_relaxed_in_r2scan": {"lattice_angstrom": [[0.0, 7.121, 0.0], [-7.553, 0.0, 0.0], [-0.811, 0.63, 37.471]], "species": ["Pd", "Pd", "Pd", "Pd", "Pd", "Ti", "Ti", "Ti", "Ti", "Ti", "Pd", "Pd", "Pd", "Pd", "Pd", "F", "F", "F", "F", "F", "F", "F", "F", "F", "F", "F", "F", "C", "C", "C", "C", "C", "C", "C", "C", "C", "C", "C", "C", "C", "C", "C", "C", "C", "C", "C", "C", "C", "C", "C", "C", "C", "C", "C", "C", "C", "C", "C", "C", "C", "C", "C", "C", "C", "C", "C", "C", "C", "C", "C", "C", "C", "C", "C", "C", "C", "C", "C", "C", "C", "C", "C", "C", "C", "C", "C", "C", "C", "C", "C", "C", "C", "C", "C", "C", "C", "C", "C", "C", "C", "C", "C", "C", "C", "C", "C", "C", "C", "C", "C", "C", "C", "C", "C", "C", "C", "C", "C", "C", "C", "C", "C", "C", "C", "C", "C", "C", "C", "C", "C", "C", "C", "C", "C", "C", "C", "C", "C", "C", "C", "C", "C", "C", "C", "C", "C", "C", "C", "C", "C", "C", "C", "C", "C", "C", "C", "C", "C", "C", "C", "C", "C", "C", "C", "C", "C", "C", "C", "C", "C", "C", "C", "C", "C", "C", "C", "C", "C", "C", "C", "C", "C", "C", "C", "C", "C", "C", "C", "C", "C", "C", "C", "C", "C", "C", "C", "C", "C", "C", "C", "C", "C", "C", "C", "C", "C", "C", "F", "F", "F", "F", "F", "F", "F", "F", "F", "F", "F", "F", "Pd", "Pd", "Pd", "Pd", "Pd", "Ti", "Ti", "Ti", "Ti", "Ti", "Pd", "Pd", "Pd", "Pd", "Pd", "Pd", "Pd", "Pd", "Pd", "Pd", "Ti", "Ti", "Ti", "Ti", "Ti", "Pd", "Pd", "Pd", "Pd", "Pd"], "cartesian_positions_angstrom": [[-1.537, 5.055, -15.244], [-0.021, 2.204, -15.243], [-6.061, 6.477, -15.246], [-4.558, 3.632, -15.246], [-3.054, 0.784, -15.245], [-0.779, 0.071, -13.953], [-2.288, 2.919, -13.949], [-3.8, 5.768, -13.948], [-6.823, 4.344, -13.951], [-5.31, 1.495, -13.948], [-1.536, 5.063, -12.518], [-0.027, 2.207, -12.518], [-6.07, 6.482, -12.52], [-4.545, 3.629, -12.519], [-3.026, 0.785, -12.517], [-0.0, 6.642, -9.362], [-6.286, 1.367, -9.37], [-2.519, 3.073, -9.368], [-2.521, 6.637, -9.365], [-3.775, 4.93, -9.369], [-1.26, 4.926, -9.372], [-0.003, 3.075, -9.368], [-5.038, 3.078, -9.368], [-6.297, 4.924, -9.369], [-1.259, 1.363, -9.37], [-3.776, 1.369, -9.371], [-5.034, 6.641, -9.366], [-6.292, 0.863, -8.124], [0.001, 0.029, -8.118], [-1.259, 0.862, -8.123], [-2.518, 3.586, -8.126], [-2.519, 0.026, -8.121], [-6.296, 4.421, -8.123], [-0.002, 3.585, -8.123], [-3.777, 0.864, -8.124], [-3.777, 4.422, -8.124], [-5.034, 0.026, -8.121], [-1.259, 4.421, -8.123], [-5.037, 3.588, -8.124], [-0.0, 6.217, -6.923], [-6.293, 1.794, -6.925], [-6.295, 5.352, -6.925], [-1.258, 1.794, -6.926], [-7.552, 2.659, -6.924], [-2.518, 2.659, -6.926], [-1.26, 5.353, -6.926], [-3.777, 1.792, -6.924], [-3.777, 5.353, -6.926], [-5.037, 6.217, -6.924], [-2.518, 6.219, -6.923], [-5.035, 2.659, -6.926], [-7.553, 0.001, -5.666], [-5.036, -0.0, -5.667], [-3.777, 4.45, -5.665], [-7.553, 3.561, -5.664], [-2.518, 3.561, -5.665], [-6.294, 4.45, -5.665], [-5.035, 3.56, -5.665], [-6.294, 0.89, -5.666], [-1.26, 4.451, -5.666], [-2.517, 0.001, -5.664], [-3.777, 0.89, -5.664], [-1.259, 0.892, -5.666], [-5.036, 2.671, -4.406], [-1.259, 1.781, -4.406], [-7.553, 6.231, -4.407], [-5.035, 6.232, -4.407], [0.0, 2.67, -4.406], [-2.516, 6.231, -4.407], [-2.519, 2.67, -4.407], [-6.293, 5.341, -4.407], [-1.258, 5.34, -4.406], [-3.776, 5.342, -4.407], [-3.778, 1.78, -4.406], [-6.294, 1.78, -4.407], [0.0, 0.0, -3.147], [-1.259, 4.451, -3.147], [0.0, 3.561, -3.147], [-1.259, 0.89, -3.147], [-5.036, 0.0, -3.147], [-6.294, 4.451, -3.147], [-5.036, 3.561, -3.147], [-6.294, 0.89, -3.147], [-2.518, 0.0, -3.147], [-3.777, 4.451, -3.147], [-2.518, 3.561, -3.147], [-3.777, 0.89, -3.147], [-6.294, 1.78, -1.888], [0.0, 6.231, -1.888], [-6.294, 5.341, -1.888], [0.0, 2.67, -1.888], [-3.777, 1.78, -1.888], [-5.036, 6.231, -1.888], [-3.777, 5.341, -1.888], [-5.036, 2.67, -1.888], [-1.259, 1.78, -1.888], [-2.518, 6.231, -1.888], [-1.259, 5.341, -1.888], [-2.518, 2.67, -1.888], [-5.036, 3.561, -0.629], [-6.294, 0.89, -0.629], [-5.036, 0.0, -0.629], [-6.294, 4.451, -0.629], [-2.518, 3.561, -0.629], [-3.777, 0.89, -0.629], [-2.518, 0.0, -0.629], [-3.777, 4.451, -0.629], [0.0, 3.561, -0.629], [-1.259, 0.89, -0.629], [0.0, 0.0, -0.629], [-1.259, 4.451, -0.629], [-3.777, 5.341, 0.629], [-5.036, 2.67, 0.629], [-3.777, 1.78, 0.629], [-5.036, 6.231, 0.629], [-1.259, 5.341, 0.629], [-2.518, 2.67, 0.629], [-1.259, 1.78, 0.629], [-2.518, 6.231, 0.629], [-6.294, 5.341, 0.629], [-7.553, 2.67, 0.629], [-6.294, 1.78, 0.629], [-7.553, 6.231, 0.629], [-2.518, 0.0, 1.888], [-3.777, 4.451, 1.888], [-2.518, 3.561, 1.888], [-3.777, 0.89, 1.888], [0.0, 0.0, 1.888], [-1.259, 4.451, 1.888], [0.0, 3.561, 1.888], [-1.259, 0.89, 1.888], [-5.036, 0.0, 1.888], [-6.294, 4.451, 1.888], [-5.036, 3.561, 1.888], [-6.294, 0.89, 1.888], [-1.259, 1.78, 3.147], [-2.518, 6.231, 3.147], [-1.259, 5.341, 3.147], [-2.518, 2.67, 3.147], [-6.294, 1.78, 3.147], [-7.553, 6.231, 3.147], [-6.294, 5.341, 3.147], [-7.553, 2.67, 3.147], [-3.777, 1.78, 3.147], [-5.036, 6.231, 3.147], [-3.777, 5.341, 3.147], [-5.036, 2.67, 3.147], [-5.036, 0.0, 4.407], [-1.258, 4.451, 4.407], [-5.036, 3.56, 4.407], [-7.553, 3.561, 4.406], [-3.777, 0.89, 4.406], [-2.519, 0.001, 4.406], [-6.295, 0.89, 4.406], [-3.777, 4.449, 4.405], [-6.294, 4.45, 4.406], [-1.26, 0.89, 4.408], [-2.517, 3.561, 4.406], [-0.001, 0.002, 4.405], [-7.552, 2.671, 5.665], [-5.034, 2.67, 5.667], [-6.294, 1.78, 5.666], [-2.52, 6.231, 5.665], [-5.037, 6.23, 5.666], [-3.778, 5.339, 5.664], [-1.26, 5.342, 5.666], [-3.775, 1.779, 5.665], [-6.296, 5.34, 5.665], [-0.001, 6.232, 5.665], [-1.258, 1.78, 5.667], [-2.517, 2.672, 5.666], [-5.036, 3.561, 6.926], [-3.776, 0.889, 6.924], [-7.554, 3.561, 6.924], [-1.26, 4.452, 6.925], [-6.294, 0.89, 6.925], [-6.295, 4.451, 6.924], [-3.777, 4.452, 6.925], [-1.259, 0.89, 6.925], [-5.036, -0.001, 6.925], [-2.517, 7.121, 6.925], [-7.554, 7.121, 6.925], [-2.518, 3.561, 6.926], [-2.518, 6.218, 8.185], [-0.0, 2.658, 8.184], [-1.259, 1.794, 8.184], [-5.035, 2.657, 8.186], [-3.777, 1.791, 8.185], [-5.036, 6.218, 8.186], [-3.777, 5.353, 8.186], [-6.295, 1.793, 8.184], [-7.553, 6.218, 8.186], [-1.259, 5.354, 8.184], [-6.295, 5.353, 8.185], [-2.519, 2.656, 8.184], [-3.776, 0.862, 9.382], [-2.519, 0.028, 9.383], [-5.035, 0.028, 9.383], [-1.26, 0.862, 9.381], [-7.553, 3.588, 9.383], [-5.036, 3.589, 9.383], [-6.295, 4.423, 9.382], [-3.776, 4.422, 9.382], [-7.553, 0.03, 9.382], [-1.258, 4.423, 9.381], [-2.517, 3.587, 9.382], [-6.294, 0.863, 9.382], [-3.774, 1.375, 10.628], [-2.517, 6.646, 10.63], [-7.557, 3.083, 10.63], [-1.262, 1.371, 10.624], [-6.294, 4.93, 10.627], [-5.035, 6.647, 10.629], [-6.291, 1.372, 10.625], [-5.039, 3.085, 10.629], [-3.774, 4.93, 10.626], [-2.52, 3.081, 10.626], [-1.253, 4.932, 10.624], [-0.004, 6.645, 10.629], [-5.355, 4.256, 13.689], [-6.863, -0.022, 13.691], [-0.833, 2.843, 13.692], [-2.343, 5.683, 13.692], [-3.852, 1.414, 13.688], [-7.63, 4.972, 15.131], [-1.588, 0.7, 15.121], [-6.12, 2.123, 15.124], [-4.609, 6.396, 15.122], [-3.1, 3.549, 15.124], [-6.881, -0.01, 16.416], [-5.368, 4.262, 16.415], [-0.834, 2.833, 16.418], [-2.343, 5.682, 16.417], [-3.854, 1.41, 16.412], [-7.631, 4.971, 17.959], [-6.118, 2.124, 17.959], [-4.613, 6.398, 17.958], [-3.103, 3.547, 17.959], [-1.593, 0.698, 17.962], [-0.835, 2.835, 19.32], [-6.877, -0.012, 19.321], [-5.367, 4.261, 19.322], [-3.857, 1.412, 19.322], [-2.346, 5.684, 19.32], [-0.084, 4.973, 20.68], [-6.126, 2.126, 20.678], [-4.608, 6.395, 20.677], [-3.098, 3.546, 20.68], [-1.592, 0.699, 20.682]]}}], "notes_on_the_results": {"notes": ["the search could add or remove atoms at the chemical potentials given, as if from a reservoir, and the interface energy includes what that gained; had the two crystals been their only source, with pure elements left over, the same cells would give −2.78 J/m², or less if those elements reacted in turn"]}, "run_times": ["structure search with the learned potential PET-MAD (249 atoms): 1,998 s on 16 vCPUs (AMD EPYC).", "r²SCAN relaxation in our DFT code (249 atoms): 733 s on 16 vCPUs (AMD EPYC).", "r²SCAN single point in our DFT code (249 atoms): 731 s on 16 vCPUs (AMD EPYC)."]}